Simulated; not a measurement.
{"formula": "CuNb3O8", "space_group": "P2_1/c", "property": "the band gap in the modified Becke–Johnson potential, a semilocal stand-in for a hybrid", "method": {"name": "the mBJ potential, starting from the crystal as relaxed in r²SCAN", "program": "VASP 6.6.1", "run_in": "mBJ", "in_general": "Tran and Blaha's potential (2009) is made for gaps. It is self-consistent on the ground state's structure and magnetic order, without spin–orbit coupling. In our tests against measured gaps, it erred by 0.2 eV without bias for 29 common s–p semiconductors, where r²SCAN was 0.55 too low. mBJ averaged 0.7 too low for wide-gap insulators, 0.4 for empty d shells and 1.3 for copper(I). Open d shells can be far off. VASP gives the potential and its levels, and our own scripts find the band edges.", "caveats": ["The authors of mBJ fitted its two parameters to the measured band gaps of 23 solids, and this crystal may have been among them."]}, "structure": {"cell": {"a": 7.523, "b": 5.047, "c": 15.314, "beta": 107.35}, "sites": [["Cu", "4e", 0.2409, 0.244, 0.0801], ["Nb", "4e", 0.0164, 0.7448, 0.1645], ["Nb", "4e", 0.2478, 0.7494, 0.4242], ["Nb", "4e", 0.4911, 0.2378, 0.3324], ["O", "4e", 0.0032, 0.0692, 0.0987], ["O", "4e", 0.0849, 0.581, 0.7844], ["O", "4e", 0.1475, 0.0734, 0.4527], ["O", "4e", 0.2349, 0.6025, 0.1549], ["O", "4e", 0.2782, 0.0781, 0.8452], ["O", "4e", 0.3507, 0.6028, 0.5387], ["O", "4e", 0.416, 0.0724, 0.2182], ["O", "4e", 0.4585, 0.5737, 0.8995]], "relaxed_in": "r²SCAN", "starting_structure": "a calculated one from the Materials Project"}, "values": {"band_gap_in_mBJ_in_eV": 0.55, "excess_of_the_least_direct_gap_over_the_band_gap_in_mBJ_in_eV": 0.06}, "notes_on_the_results": {"notes": ["Band gap in mBJ, by VASP, on the structure that r²SCAN gave: 0.55 eV, indirect, from the zone-boundary point k = (0.5, 0.5, −0.5) to a point near k = (0, 0.26, 0). The least direct gap is 0.61 eV, at a point near k = (0, 0.35, 0). Here k is in the reciprocal axes of the conventional cell.", "The potential's strength c, which follows from the cell's mean of |∇ρ|/ρ, is 1.42. Becke and Johnson's own potential has c = 1.", "Band gap in r²SCAN itself, by our DFT code in the ground state: 0.85 eV, indirect, from the zone-boundary point k = (0.5, 0.5, −0.5) to a point near k = (0, 0.26, 0)."]}, "run_times": {"this_calculation": ["VASP, mBJ ground state and band-edge search (48 atoms, 36 k-points): 2.0 h on 16 vCPUs (AMD EPYC)."]}}